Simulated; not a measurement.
{"formula": "SnIrSe3", "space_group": "P2_1/m", "property": "Bader charges", "method": {"name": "r²SCAN+rVV10, with Bader's analysis of the density", "program": "our DFT code", "known_error": "In our tests on over 100 crystals, our DFT code's and VASP's mean charges of an element differed by 0.01 e in the median, and by about 0.3 e at most, in perchlorates, where our DFT code's match a calculation with all the electrons."}, "notes": ["Sites are numbered by element in the order of the structure's list, and are given only where an element's atoms differ by 0.05 e or more.", "A Bader charge is not an oxidation state: in a salt it's usually smaller, and in an alloy it also counts how the atoms share the space.", "Our own script averages the atoms' charges, and gives any maximum of the density on a bond between two like atoms of a non-metal or metalloid to those atoms.", "Electrons between the atoms, as in an electride, count as an atom's unless the density has a maximum there.", "The values leave out spin–orbit coupling."], "values": {"mean_charges_e": {"Sn": 1.01, "Ir": 0.25, "Se": -0.42}, "charges_of_unlike_sites_e": {"Se1": -0.54, "Se2": -0.35, "Se3": -0.37}, "mean_basin_volumes_Å3": {"Sn": 20.8, "Ir": 17.6, "Se": 25.5}}, "structure": {"cell": {"a": 6.695, "b": 3.798, "c": 9.037, "beta": 91.64}, "sites": [["Sn", "2e", 0.0813, 0.25, 0.2005], ["Ir", "2e", 0.4202, 0.25, 0.8243], ["Se", "2e", 0.1152, 0.25, 0.6574], ["Se", "2e", 0.4455, 0.25, 0.3249], ["Se", "2e", 0.6993, 0.25, 0.0174]], "relaxed_in": "r²SCAN+rVV10", "starting_structure": "a calculated one from the Alexandria database"}, "ground_state": {"method": "r²SCAN+rVV10", "program": "our DFT code", "energy_above_hull_meV_per_atom": 101, "magnetic_order": "none"}, "run_times": {"this_property": ["Our DFT code, r²SCAN+rVV10 single point with Bader charges (10 atoms, 400 k-points): 13 s on 16 vCPUs (AMD EPYC)."]}}